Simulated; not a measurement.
{"formula": "C16H14F2N2O2", "space_group": "P-1", "property": "electric field gradients and quadrupole couplings", "method": {"name": "r²SCAN+rVV10", "program": "dft", "known_error": "In our tests on 74 crystals, 83 quadrupole couplings of various elements lay typically 10% from the measured ones, and within 25% four times in five, though small ones can be far off."}, "notes": ["The gradients are for atoms at rest. Vzz is the tensor's principal value of largest size. A coupling is the size of eQVzz/h, for the isotope's tabulated quadrupole moment Q (Stone, IAEA, INDC(NDS)-0833, 2021). A site's number counts its element's sites in the structure's order.", "Our tests had no ²H, and no ¹⁴N in a molecule. Where water or a CH₃, NH₃ or NH₄ group turns, a measured coupling is an average, and can be far smaller.", "The remaining notes are on the crystal's structure and ground state.", "In a crystal of molecules, the gap in r²SCAN+rVV10 was typically 35 to 45% narrower than by G₀W₀ in our tests."], "caution": "Some of these results are doubtful; see the notes after them.", "values": {"sites": {"C1": {"Vzz_1e21_V_per_m2": 0.95, "asymmetry": 0.68}, "C2": {"Vzz_1e21_V_per_m2": -2.68, "asymmetry": 0.13}, "C3": {"Vzz_1e21_V_per_m2": 3.11, "asymmetry": 0.21}, "C4": {"Vzz_1e21_V_per_m2": 3.78, "asymmetry": 0.57}, "C5": {"Vzz_1e21_V_per_m2": 3.02, "asymmetry": 0.04}, "C6": {"Vzz_1e21_V_per_m2": -1.7, "asymmetry": 0.92}, "C7": {"Vzz_1e21_V_per_m2": 2.73, "asymmetry": 0.22}, "C8": {"Vzz_1e21_V_per_m2": 3.15, "asymmetry": 0.09}, "C9": {"Vzz_1e21_V_per_m2": 3.08, "asymmetry": 0.07}, "C10": {"Vzz_1e21_V_per_m2": 3.0, "asymmetry": 0.4}, "C11": {"Vzz_1e21_V_per_m2": 2.69, "asymmetry": 0.25}, "C12": {"Vzz_1e21_V_per_m2": -4.91, "asymmetry": 0.7}, "C13": {"Vzz_1e21_V_per_m2": 2.79, "asymmetry": 0.11}, "C14": {"Vzz_1e21_V_per_m2": -3.04, "asymmetry": 0.11}, "C15": {"Vzz_1e21_V_per_m2": 2.46, "asymmetry": 0.25}, "C16": {"Vzz_1e21_V_per_m2": 2.87, "asymmetry": 0.15}, "H1": {"Vzz_1e21_V_per_m2": 2.82, "asymmetry": 0.04, "isotope": "2H", "quadrupole_coupling_size_MHz": 0.195, "highest_NQR_line_MHz": 0.148}, "H2": {"Vzz_1e21_V_per_m2": 2.75, "asymmetry": 0.03, "isotope": "2H", "quadrupole_coupling_size_MHz": 0.19, "highest_NQR_line_MHz": 0.144}, "H3": {"Vzz_1e21_V_per_m2": 2.83, "asymmetry": 0.06, "isotope": "2H", "quadrupole_coupling_size_MHz": 0.196, "highest_NQR_line_MHz": 0.15}, "H4": {"Vzz_1e21_V_per_m2": 2.86, "asymmetry": 0.06, "isotope": "2H", "quadrupole_coupling_size_MHz": 0.197, "highest_NQR_line_MHz": 0.151}, "H5": {"Vzz_1e21_V_per_m2": 2.94, "asymmetry": 0.07, "isotope": "2H", "quadrupole_coupling_size_MHz": 0.203, "highest_NQR_line_MHz": 0.156}, "H6": {"Vzz_1e21_V_per_m2": 2.89, "asymmetry": 0.07, "isotope": "2H", "quadrupole_coupling_size_MHz": 0.2, "highest_NQR_line_MHz": 0.153}, "H7": {"Vzz_1e21_V_per_m2": 2.69, "asymmetry": 0.05, "isotope": "2H", "quadrupole_coupling_size_MHz": 0.186, "highest_NQR_line_MHz": 0.142}, "H8": {"Vzz_1e21_V_per_m2": 2.89, "asymmetry": 0.06, "isotope": "2H", "quadrupole_coupling_size_MHz": 0.2, "highest_NQR_line_MHz": 0.153}, "H9": {"Vzz_1e21_V_per_m2": 3.25, "asymmetry": 0.19, "isotope": "2H", "quadrupole_coupling_size_MHz": 0.224, "highest_NQR_line_MHz": 0.179}, "H10": {"Vzz_1e21_V_per_m2": 2.9, "asymmetry": 0.09, "isotope": "2H", "quadrupole_coupling_size_MHz": 0.201, "highest_NQR_line_MHz": 0.155}, "H11": {"Vzz_1e21_V_per_m2": 2.89, "asymmetry": 0.07, "isotope": "2H", "quadrupole_coupling_size_MHz": 0.2, "highest_NQR_line_MHz": 0.153}, "H12": {"Vzz_1e21_V_per_m2": 2.79, "asymmetry": 0.06, "isotope": "2H", "quadrupole_coupling_size_MHz": 0.193, "highest_NQR_line_MHz": 0.147}, "H13": {"Vzz_1e21_V_per_m2": 2.87, "asymmetry": 0.07, "isotope": "2H", "quadrupole_coupling_size_MHz": 0.198, "highest_NQR_line_MHz": 0.152}, "H14": {"Vzz_1e21_V_per_m2": 3.14, "asymmetry": 0.2, "isotope": "2H", "quadrupole_coupling_size_MHz": 0.217, "highest_NQR_line_MHz": 0.174}, "O1": {"Vzz_1e21_V_per_m2": -15.0, "asymmetry": 0.27, "isotope": "17O", "quadrupole_coupling_size_MHz": 9.26, "highest_NQR_line_MHz": 2.74}, "O2": {"Vzz_1e21_V_per_m2": -14.8, "asymmetry": 0.3, "isotope": "17O", "quadrupole_coupling_size_MHz": 9.14, "highest_NQR_line_MHz": 2.7}, "N1": {"Vzz_1e21_V_per_m2": -8.08, "asymmetry": 0.23, "Vzz_axis": "at 88° to the line to its nearest atom, an H", "isotope": "14N", "quadrupole_coupling_size_MHz": 3.99, "highest_NQR_line_MHz": 3.23}, "N2": {"Vzz_1e21_V_per_m2": -6.36, "asymmetry": 0.46, "Vzz_axis": "at 89° to the line to its nearest atom, an H", "isotope": "14N", "quadrupole_coupling_size_MHz": 3.14, "highest_NQR_line_MHz": 2.72}, "F1": {"Vzz_1e21_V_per_m2": 27.9, "asymmetry": 0.08}, "F2": {"Vzz_1e21_V_per_m2": 27.1, "asymmetry": 0.12}}}, "structure": {"cell": {"a": 4.991, "b": 11.275, "c": 12.035, "alpha": 87.4, "beta": 89.43, "gamma": 78.43}, "sites": [["C", "2i", 0.0193, 0.4743, 0.3501], ["C", "2i", 0.0157, 0.3235, 0.0778], ["C", "2i", 0.0652, 0.1523, 0.961], ["C", "2i", 0.0967, 0.5763, 0.7478], ["C", "2i", 0.1217, 0.78, 0.1134], ["C", "2i", 0.1328, 0.2031, 0.0575], ["C", "2i", 0.1753, 0.6098, 0.9961], ["C", "2i", 0.2445, 0.6613, 0.0916], ["C", "2i", 0.2391, 0.1276, 0.6255], ["C", "2i", 0.2468, 0.141, 0.2626], ["C", "2i", 0.251, 0.1141, 0.5113], ["C", "2i", 0.3308, 0.129, 0.139], ["C", "2i", 0.3885, 0.2027, 0.6749], ["C", "2i", 0.4149, 0.1762, 0.4461], ["C", "2i", 0.4328, 0.7493, 0.5048], ["C", "2i", 0.4465, 0.7363, 0.3906], ["H", "2i", 0.0207, 0.5775, 0.5749], ["H", "2i", 0.0901, 0.4324, 0.6411], ["H", "2i", 0.1142, 0.0775, 0.6756], ["H", "2i", 0.1555, 0.0591, 0.9452], ["H", "2i", 0.1381, 0.0549, 0.4726], ["H", "2i", 0.1732, 0.8209, 0.1877], ["H", "2i", 0.2386, 0.4706, 0.3431], ["H", "2i", 0.2645, 0.5169, 0.9784], ["H", "2i", 0.2891, 0.3797, 0.1872], ["H", "2i", 0.3057, 0.7025, 0.557], ["H", "2i", 0.328, 0.678, 0.353], ["H", "2i", 0.392, 0.608, 0.1493], ["H", "2i", 0.3757, 0.2132, 0.764], ["H", "2i", 0.3765, 0.8272, 0.704], ["O", "2i", 0.018, 0.1265, 0.2901], ["O", "2i", 0.3422, 0.5776, 0.7553], ["N", "2i", 0.0891, 0.3775, 0.174], ["N", "2i", 0.441, 0.1634, 0.3303], ["F", "2i", 0.3614, 0.0083, 0.1194], ["F", "2i", 0.4145, 0.8439, 0.8767]], "relaxed_in": "r²SCAN+rVV10", "starting_structure": "a measured one from the Crystallography Open Database"}, "ground_state": {"method": "r²SCAN+rVV10", "program": "dft", "energy_above_hull_meV_per_atom": 238, "magnetic_order": "none"}, "notes_on_the_results": {"notes": ["By Löwdin's projections, N1's p orbital along the axis of Vzz holds 1.62 electrons, and the two across it 1.24 each on average; N2's p orbital along the axis of Vzz holds 1.56 electrons, and the two across it 1.25 each on average. These counts move charge from anions to cations, so they compare only between sites with like neighbours, and to about 0.03 electron. In our tests such counts followed large changes of a gradient, but not always those of about 10%.", "Where the asymmetry is near 1, Vzz's sign and axis say little."]}, "run_times": {"this_property": ["r²SCAN+rVV10 single point with electric field gradients (72 atoms, 72 k-points): 21 s on 16 vCPUs (AMD EPYC).", "r²SCAN+rVV10 single point (72 atoms, 72 k-points): 54 s on 16 vCPUs (Intel Xeon).", "Together these used 20 vCPU-minutes."]}}